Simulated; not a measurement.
{"formula": "Sc3AlO", "space_group": "Cmcm", "property": "optical response and colour of a metal", "method": {"name": "r²SCAN", "program": "dft", "known_error": "In our tests on 21 metals, its reflectance near 633 nm missed the measured one by 4 percentage points in the median, but by 19 to 28 in copper, TiN and AuAl₂, and in an earlier test by 38 in VN."}, "notes": ["The spectrum is that of independent particles, without local fields or spin–orbit coupling. The free electrons' damping isn't calculated, but taken as 0.1 eV. The transitions between bands are smeared by 0.1 eV, and their lifetimes, which would smooth peaks and dips, are left out.", "A reflectance is a flat surface's at normal incidence, and the colour is that of its mirror reflection in daylight. They and ε are means over polarisations. The film is free-standing and has that mean ε, and the sunlight is AM1.5G. The sphere is far smaller than the wavelength, and a value for a range is a mean over photon energy.", "The lowest plasmon is taken as the first energy at which ε₁ rises through zero with an ε₂ under 2, or under 5 if that zero is sharp. The strongest peak of energy loss can lie far higher. Over 8 eV ε₁ often grazes zero, so the plasmon can be many eV wide, and another zero could have counted. Its energy hasn't been tested against measurement."], "values": {"unscreened_plasma_energy_of_free_electrons_eV": 3.31, "least_unscreened_plasma_energy_over_polarisations_eV": 1.57, "polarisation_of_plasmon_and_onset": "along a", "lowest_plasmon_eV": 14.09, "interband_onset_eV": null, "reflectance_percent": {"450 nm": 42, "550 nm": 42, "633 nm": 45, "650 nm": 46}, "permittivity_at_633_nm": {"ε1": 1.1, "ε2": 13}, "interband_ε2": {"0.5 eV": 33, "0.75 eV": 23, "1 eV": 19, "1.25 eV": 17, "1.5 eV": 15, "2 eV": 13, "3 eV": 8.5, "5 eV": 6.0}, "colour_CIELAB": {"L*": 72, "a*": 1, "b*": 1, "C*": 1}, "sunlight_absorbed_by_an_opaque_piece_percent": 50, "daylight_through_a_10_nm_film_percent": 35, "width_of_hyperbolic_range_eV": 0.0, "absorption_of_a_small_sphere_in_water_um2_per_um3": {"400 to 700 nm": 22, "700 to 1350 nm": 7.9}, "mean_interband_ε2_from_800_to_2500_nm": 20}, "structure": {"cell": {"a": 3.318, "b": 11.557, "c": 8.924}, "sites": [["Sc", "4c", 0, 0.0379, 0.25], ["Sc", "8f", 0, 0.3741, 0.0391], ["Al", "4c", 0, 0.7455, 0.25], ["O", "4a", 0, 0, 0]], "relaxed_in": "r²SCAN", "starting_structure": "a calculated one from the Alexandria database"}, "ground_state": {"method": "r²SCAN", "program": "dft", "energy_above_hull_meV_per_atom": 39, "magnetic_order": "none"}, "notes_on_the_results": {"notes": ["The free electrons' plasma energy is 3.31 eV (4.9 along a, 1.6 along b and 2.5 along c). The plasmon is given for light polarised along a, where the crystal conducts best. That polarisation's ε₁ first rises through zero at 1.98 eV, but with an ε₂ of 7.3 that is too damped to count as a plasmon. The lowest zero that is sharp, or has little loss, is the plasmon at 14.09 eV.", "For light polarised along a, the ε₂ of the transitions between bands is already over 1 at 0.3 eV, the lowest energy that is looked at, so no onset is given. A clear window, in which it stays under 1 just above the plasmon, is looked for only where the plasmon lies under 5 eV.", "At 633 nm, by axis, ε is −0.20 + 7.3i along a, 2.4 + 17i along b and 0.98 + 16i along c. Depending on the polarisation, it reflects 38% along a, 49% along b and 49% along c, a contrast of 11 points.", "The absorption of a small sphere of it in water has no strong, clear peak between 0.5 and 5 eV, but rises to 60 μm² per μm³ by 5 eV. The sphere's plasmon needs ε₁ near −3.5 and a small ε₂.", "From 0.3 eV, the lowest energy that is looked at, to 1.97 eV, ε₁ is negative for one polarisation and positive for another, and that is the widest of several such stretches. But to count as hyperbolic it has to be larger in size than ε₂ in both, and no such range is 0.05 eV wide. Within that stretch it comes nearest at 1.24 eV, where ε is −11 + 16i along a, 11 + 17i along b and 1.1 + 19i along c.", "The remaining notes are on the crystal's structure and ground state.", "The crystal lies 39 meV per atom above another structure of this formula, one from OQMD in space group Pm-3m."]}, "run_times": {"this_property": ["r²SCAN single point with independent-particle optics (10 atoms, 432 k-points, 81 empty bands): 56 min on 4 vCPUs (AMD EPYC)."]}}